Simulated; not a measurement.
{"formula": "C13H10BF2N3", "space_group": "Cc", "property": "Bader charges", "method": {"name": "r²SCAN+rVV10, with Bader's analysis of the density", "program": "our DFT code", "known_error": "In our tests on over 100 crystals, our DFT code's and VASP's mean charges of an element differed by 0.01 e in the median, and by about 0.3 e at most, in perchlorates, where our DFT code's match a calculation with all the electrons."}, "notes": ["Sites are numbered by element in the order of the structure's list, and are given only where an element's atoms differ by 0.05 e or more.", "A Bader charge is not an oxidation state: in a salt it's usually smaller, and in an alloy it also counts how the atoms share the space.", "Our own script averages the atoms' charges, and gives any maximum of the density on a bond between two like atoms of a non-metal or metalloid to those atoms."], "caution": "The crystal's structure or ground state is in some doubt; see the notes after the results.", "structure": {"cell": {"a": 16.135, "b": 9.997, "c": 7.255, "beta": 110.16}, "sites": [["C", "4a", 0, 0.0269, 0], ["C", "4a", 0.0358, 0.0976, 0.5804], ["C", "4a", 0.121, 0.0742, 0.7089], ["C", "4a", 0.1353, 0.0634, 0.2075], ["C", "4a", 0.2168, 0.3781, 0.6262], ["C", "4a", 0.2771, 0.2765, 0.6367], ["C", "4a", 0.3333, 0.2422, 0.1468], ["C", "4a", 0.3521, 0.4626, 0.7754], ["C", "4a", 0.3547, 0.1076, 0.1422], ["C", "4a", 0.3615, 0.3285, 0.7312], ["C", "4a", 0.401, 0.3016, 0.3039], ["C", "4a", 0.4173, 0.4374, 0.3616], ["C", "4a", 0.4347, 0.087, 0.2946], ["H", "4a", 0.0023, 0.1926, 0.5505], ["H", "4a", 0.1457, 0.3788, 0.5673], ["H", "4a", 0.1664, 0.1473, 0.7976], ["H", "4a", 0.1926, 0.1218, 0.2876], ["H", "4a", 0.2337, 0.4238, 0.2215], ["H", "4a", 0.2607, 0.1754, 0.5861], ["H", "4a", 0.2777, 0.293, 0.0433], ["H", "4a", 0.3187, 0.0336, 0.0366], ["H", "4a", 0.4233, 0.2776, 0.7559], ["H", "4a", 0.4742, -0.0026, 0.335], ["B", "4a", 0.0498, 0.2755, 0.0608], ["N", "4a", 0.0633, 0.1238, 0.0831], ["N", "4a", 0.2626, 0.4891, 0.7073], ["N", "4a", 0.4624, 0.203, 0.3912], ["F", "4a", 0.0463, 0.3312, 0.2358], ["F", "4a", 0.1198, 0.3361, 0.0195]], "relaxed_in": "r²SCAN+rVV10", "starting_structure": "a measured one from the Crystallography Open Database"}, "values": {"mean_charges_e": {"C": 0.18, "H": 0.13, "B": 2.43, "N": -1.47, "F": -0.86}, "charges_of_unlike_sites_e": {"C1": 0.42, "C2": -0.03, "C3": -0.02, "C4": 0.46, "C5": 0.42, "C6": -0.03, "C7": -0.05, "C8": 0.41, "C9": -0.04, "C10": -0.03, "C11": 0.4, "C12": 0.04, "C13": 0.44, "H1": 0.09, "H2": 0.13, "H3": 0.08, "H4": 0.09, "H5": 0.49, "H6": 0.06, "H7": 0.09, "H8": 0.06, "H9": 0.1, "H10": 0.13, "N1": -1.55, "N2": -1.32, "N3": -1.55}, "mean_basin_volumes_Å3": {"C": 10.6, "H": 6.0, "B": 1.2, "N": 12.4, "F": 16.6}}, "ground_state": {"method": "r²SCAN+rVV10", "program": "our DFT code", "energy_above_hull_meV_per_atom": 216, "magnetic_order": "none"}, "notes_on_the_results": {"notes": ["The remaining notes are on the crystal's structure and ground state.", "In our tests on crystals of molecules, so narrow a gap in r²SCAN+rVV10 was typically 25 to 40% narrower than HSE06's, which may itself be too narrow."]}, "run_times": {"this_property": ["Our DFT code, r²SCAN+rVV10 single point with Bader charges (58 atoms, 75 k-points): 81 s on 16 vCPUs (Intel Xeon)."]}}